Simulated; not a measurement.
{"formula": "ZnGeN2", "space_group": "Pna2_1", "property": "lattice thermal conductivity", "of": {"temperature_K": 300}, "method": {"name": "the phonons' Boltzmann equation with three-phonon, four-phonon and isotope scattering, and wave-like tunnelling between branches, on forces from r²SCAN", "program": "The DFT code, phono3py 4.13 and FourPhonon 1.3, with our own scripts for the force constants", "known_error": "In our test of r²SCAN near 300 K on 44 crystals that are bonded in three dimensions, it lay typically 13% above single crystals' measured values and 50% above polycrystals', and one in ten was off by a factor of 2."}, "notes": ["The crystal is taken as perfectly ordered, and any mixing of its elements on one kind of site, as in a solid solution, would usually lower the conductivity, and greatly if their masses differ widely.", "The conductivity is a mean over directions, for the perfect lattice as it is at 0 K, whether or not that survives to this temperature.", "The force constants were fitted to the forces in 86 randomly displaced supercells, with Born charges found by perturbation theory with r²SCAN.", "The strongest bonds set the cubic forces' share, which says little of a loosely held atom.", "The carriers' medians are weighted by the heat that each mode carries, and that of the free path needn't be the product of the other two. These medians follow whichever modes still carry the heat, so more scattering can raise them.", "Branches are counted from the lowest at each wavevector.", "The phonons' mesh has 441 wavevectors, and a listed mode's share of the heat is that of all its equivalent wavevectors together. The modes nearest Γ also stand for the longer waves that the mesh misses, so their shares, and those of the lowest frequencies, depend on the mesh.", "The grains' walls are taken to scatter every phonon.", "Wavevectors q are in the reciprocal axes of the conventional cell.", "The remaining notes are on the crystal's structure and ground state.", "The gap in r²SCAN is typically 20 to 30% too narrow, by our tests."], "structure": {"cell": {"a": 5.447, "b": 6.425, "c": 5.187}, "sites": [["Zn", "4a", 0.0837, 0.1245, 0], ["Ge", "4a", 0.0766, 0.6254, 0.0009], ["N", "4a", 0.0661, 0.61, 0.3596], ["N", "4a", 0.0979, 0.1403, 0.393]], "relaxed_in": "r²SCAN", "starting_structure": "a measured one from the Crystallography Open Database"}, "values": {"conductivity_W_per_m_K": 64, "conductivity_by_axis_W_per_m_K": {"a": 62, "b": 64, "c": 66}, "isotopically_pure_conductivity_W_per_m_K": 69, "conductivity_in_100_nm_grains_W_per_m_K": 16, "lattice_thermal_diffusivity_mm2_per_s": 25, "isochoric_heat_capacity_MJ_per_m3_K": 2.59, "heat_carriers": {"median_free_path_nm": 470, "median_speed_km_per_s": 3.8, "median_lifetime_ps": 100, "percent_of_heat_capacity_that_carries_half_the_heat": 0.62}, "frequency_below_which_heat_is_carried_cm-1": {"50%": 73, "90%": 131}, "percent_of_heat_by_frequency_cm-1": {"0 to 50": 25, "50 to 75": 27, "75 to 100": 23, "100 to 125": 13, "125 to 150": 4, "150 to 175": 1, "175 to 200": 1, "200 to 225": 2, "over 225": 4}, "percent_of_heat_by_branch": {"1": 34, "2": 31, "3": 24, "4": 2, "5": 1, "6": 0, "7 to 48": 9}, "modes_that_carry_the_most_heat": [{"branch": 3, "at": "q = (1/7, 1/7, 1/9)", "equivalent_wavevectors": 8, "frequency_cm-1": 96, "speed_km_per_s": 6.8, "lifetime_ps": 69, "percent_of_heat": 2.9}, {"branch": 2, "at": "q = (0, 1/7, 0)", "equivalent_wavevectors": 2, "frequency_cm-1": 32, "speed_km_per_s": 4.2, "lifetime_ps": 580, "percent_of_heat": 2.9}, {"branch": 3, "at": "q = (0, 1/7, 0)", "equivalent_wavevectors": 2, "frequency_cm-1": 54, "speed_km_per_s": 7.1, "lifetime_ps": 190, "percent_of_heat": 2.8}, {"branch": 3, "at": "q = (0, 1/7, 1/9)", "equivalent_wavevectors": 4, "frequency_cm-1": 73, "speed_km_per_s": 7.0, "lifetime_ps": 120, "percent_of_heat": 2.7}, {"branch": 2, "at": "q = (1/7, 1/7, 1/9)", "equivalent_wavevectors": 8, "frequency_cm-1": 56, "speed_km_per_s": 4.2, "lifetime_ps": 160, "percent_of_heat": 2.7}, {"branch": 3, "at": "q = (1/7, 1/7, 0)", "equivalent_wavevectors": 4, "frequency_cm-1": 84, "speed_km_per_s": 7.0, "lifetime_ps": 100, "percent_of_heat": 2.7}, {"branch": 3, "at": "q = (1/7, 0, 1/9)", "equivalent_wavevectors": 4, "frequency_cm-1": 80, "speed_km_per_s": 6.9, "lifetime_ps": 100, "percent_of_heat": 2.6}, {"branch": 2, "at": "q = (0, 0, 1/9)", "equivalent_wavevectors": 2, "frequency_cm-1": 28, "speed_km_per_s": 3.8, "lifetime_ps": 660, "percent_of_heat": 2.5}], "heat_capacity_weighted_anharmonic_linewidth_percent_of_frequency": 0.72, "cubic_forces_at_classical_thermal_displacements_percent_of_harmonic": 14, "four_phonon_percent_of_heat_carrying_phonons_scattering": 4, "tunnelling_percent_of_conductivity": 0}, "ground_state": {"method": "r²SCAN", "program": "dft", "energy_above_hull_meV_per_atom": 0, "magnetic_order": "none"}, "notes_on_the_results": {"notes": ["The conductivity would be 4% higher without four-phonon scattering, and 1% lower in the relaxation-time approximation.", "Our own correction for the longest sound waves, which phono3py's mesh samples poorly, gives 18% of the conductivity.", "A separate calculation of its harmonic spectrum, by frozen waves, found no imaginary mode at its own wavevectors."]}, "run_times": {"this_property": ["Drawing of randomly displaced supercells: 2 s on 4 vCPUs (Intel Xeon).", "r²SCAN single point, 60 runs: from 8 s (64 atoms, 6 k-points) to 35 s (80 atoms, 6 k-points) on 16 vCPUs, summing to 17 min.", "r²SCAN single point, 30 runs: from 10 s (48 atoms, 4 k-points) to 55 s (80 atoms, 3 k-points) on 4 vCPUs, summing to 17 min.", "r²SCAN DFPT permittivity and Born charges with their ground state (16 atoms, 96 k-points, 800-point k-mesh for the field's response in a reduced basis): 3.5 min on 16 vCPUs (Intel Xeon).", "phono3py and FourPhonon, phonon Boltzmann transport with three-phonon scattering and randomly sampled four-phonon processes, after a fit of force constants to given forces (16 atoms, 441 three-phonon q-points): 3.6 min on 16 vCPUs (Intel Xeon).", "Together these used 7.5 vCPU-hours."]}}